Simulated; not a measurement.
{"formula": "Pt2Ag6Au", "space_group": "C2/m", "property": "Mössbauer parameters", "of": {"nucleus": "197Au"}, "method": {"name": "r²SCAN", "program": "dft", "known_error": "Those of linear gold(I) were 11 to 38% too small, and those of square-planar gold(III) up to 1.9 mm/s off, most of all where the measured one is near zero."}, "notes": ["Spin–orbit coupling is left out, which can move the gradients at and beside Pt and Au. In our tests it moved some heavy elements' by next to nothing, and Bi's in Bi₂Se₃ by over half."], "structure": {"cell": {"a": 9.136, "b": 4.065, "c": 8.613, "beta": 109.68}, "sites": [["Pt", "4i", 0.3359, 0, 0.7789], ["Ag", "4i", 0.0021, 0, 0.6673], ["Ag", "4i", 0.3303, 0, 0.4437], ["Ag", "4i", 0.332, 0, 0.1123], ["Au", "2a", 0, 0, 0]], "relaxed_in": "r²SCAN", "starting_structure": "a calculated one from the Alexandria database"}, "values": {"sites": {"Au": {"isomer_shift_mm_per_s": null, "quadrupole_splitting_mm_per_s": 1.34, "Vzz_1e21_V_per_m2": 12.7, "asymmetry": 0.04, "Vzz_axis": "at 88° to its shortest bond (to Pt)"}}}, "ground_state": {"method": "r²SCAN", "program": "dft", "energy_above_hull_meV_per_atom": 37, "magnetic_order": "none"}, "notes_on_the_results": {"notes": ["The parameters are for atoms at rest. Velocities are for the γ ray of 77.3 keV. The splitting has the sign of eQVzz, for the ground level's tabulated quadrupole moment Q of +547 mb (Stone, IAEA, INDC(NDS)-0833, 2021).", "At Au the isomer shift comes out as +0.63 mm/s.", "By Löwdin's projections in the DFT code, Au's d orbitals hold 9.75 electrons, and dxy + dx²−y² − (dxz + dyz)/2 − dz² is −0.02, with z along the axis of Vzz. These counts move charge from anions to cations, so they compare only between sites with like neighbours, and to about 0.03 electron. A positive imbalance makes Vzz more positive, but uneven p orbitals, which aren't counted, often outweigh it.", "The isomer shift is against a source in Pt, from the density at the nucleus by a straight line that is fitted to the measured shifts of 12 sites. It misses those by nearly a fifth of their range, so the shift isn't given as a value."]}, "run_times": {"this_property": ["r²SCAN single point with electric field gradients (9 atoms, 2,800 k-points): 37 s on 16 vCPUs (Intel Xeon).", "r²SCAN single point with electric field gradients on a coarser k-mesh as a check (9 atoms, 1,512 k-points): 56 s on 16 vCPUs (Intel Xeon).", "r²SCAN single point (9 atoms, 675 k-points): 21 s on 16 vCPUs (AMD EPYC).", "Together these used 30 vCPU-minutes."]}}